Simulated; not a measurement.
{"formula": "WFeB2", "space_group": "Amm2", "property": "relaxed structure and formation energy", "method": {"name": "r²SCAN", "program": "our DFT code", "known_error": "On magnetic metals in our tests, it missed measured formation enthalpies by 0.08 eV per atom and volumes by 2% on average. Its competing phases and elements may have used any of our builds. Put on one zero, their energies agreed within 0.13 meV per atom in nine of ten, but about one magnetic run in fifty ended in another state."}, "notes": ["A learned potential took the relaxation's first steps, and DFT finished it. No distortion of lower symmetry was looked for, except any that an order of spins or orbitals brings, so the crystal may be unstable against one.", "The values with spin–orbit coupling rest on a further run, with no atom moved and the spins started along c. All the others leave it out. In our tests on six compounds, our DFT code and VASP differed by 0.01 eV per atom on average in the coupling's effect on the formation energy.", "The hull is built from a list of measured and predicted phases of these elements, in the same method. Most of those were relaxed by a learned potential and then loosely by DFT, which in a few left the potential's cell as it was.", "In our tests the cohesive energies of 22 transition metals missed by 0.4 eV per atom on average, and a compound carries its elements' errors in proportion.", "The states at the Fermi level are averaged over about 0.1 eV.", "A label such as B1 counts that element's sites, in the structure's order.", "The formation energy is relative to bcc W, ferromagnetic bcc Fe and α-rhombohedral B.", "Our list of phases has no other structure of this formula, so none was compared.", "r²SCAN puts the magnetic metals Cr, Fe and Co too low in energy beside many of their compounds, so one that has been made can seem unstable, most of all where that element is among its competing phases. In our tests, the formation energies of CoSb, Co₂P, Zr₂Co, HfCo₂, FeGe, FeSi and Cr₃Si lay about 0.1 to 0.2 eV per atom above measured ones, but those of Pt's alloys with Cr or Fe (CrPt₃, FePt, FePt₃ and Fe₃Pt) lay about as far below.", "r²SCAN can give a metal moments that are too large, or that the real one lacks, and can choose the wrong order."], "caution": "Some of these results are doubtful; see the notes after them.", "structure": {"cell": {"a": 3.023, "b": 3.099, "c": 8.01}, "sites": [["W", "2a", 0, 0, 0], ["Fe", "2b", 0.5, 0, 0.2874], ["B", "2a", 0, 0, 0.715], ["B", "2b", 0.5, 0, 0.5864]], "relaxed_in": "r²SCAN", "before_relaxation": {"source": "a calculated one from the Alexandria database", "space_group": "Amm2", "cell": {"a": 3.005, "b": 3.095, "c": 8.11}, "sites": [["W", "2a", 0, 0, 0], ["Fe", "2b", 0.5, 0, 0.2843], ["B", "2a", 0, 0, 0.716], ["B", "2b", 0.5, 0, 0.5894]]}}, "values": {"formation_energy_eV_per_atom": -0.279, "energy_above_hull_meV_per_atom": 59, "cohesive_energy_eV_per_atom": 6.53, "band_gap_eV": 0.0, "states_at_fermi_level_per_eV_per_atom": 0.41, "unenhanced_sommerfeld_coefficient_mJ_per_K2_per_mol_of_atoms": 0.97, "density_g_per_cm3": 11.56, "volume_Å3_per_atom": 9.38, "magnetic_order": "ferromagnetic", "kind_of_order_is_decided_in_this_method": false, "net_moment_μB_per_formula_unit": 2.24, "formation_energy_with_spin_orbit_eV_per_atom": -0.265, "band_gap_with_spin_orbit_eV": 0.0, "states_at_fermi_level_with_spin_orbit_per_eV_per_atom": 0.39, "dimensions_of_bonding": 3, "is_polar": true, "nearest_neighbours_Å": {"B–B": 1.83, "Fe–B": 2.23, "W–B": 2.27}, "neighbours": {"W": "7 B (4 at 2.27, 1 at 2.28 and 2 at 2.32 Å), 6 Fe at 2.75 Å and 4 W (2 at 3.02 and 2 at 3.10 Å)", "Fe": "7 B (2 at 2.23, 4 at 2.24 and 1 at 2.40 Å) and 6 W at 2.75 Å", "B1": "2 B at 1.83 Å (111° apart), 4 Fe at 2.24 Å and 3 W (1 at 2.28 and 2 at 2.32 Å)", "B2": "2 B at 1.83 Å (111° apart), 3 Fe (2 at 2.23 and 1 at 2.40 Å) and 4 W at 2.27 Å"}, "shortest_distances_of_other_pairs_Å": {"Fe–Fe": 3.02}, "lowest_mixture_of_other_formulas": [{"formula": "W2FeB2", "space_group": "P4/mbm", "share_of_atoms": 0.417, "formation_energy_eV_per_atom": -0.378, "structure_is_from": "the Materials Project"}, {"formula": "FeB", "space_group": "Cmcm", "share_of_atoms": 0.333, "formation_energy_eV_per_atom": -0.265, "structure_is_from": "the Materials Project"}, {"formula": "WB2", "space_group": "P6_3/mmc", "share_of_atoms": 0.25, "formation_energy_eV_per_atom": -0.367, "structure_is_from": "our own calculations"}], "energy_above_that_mixture_meV_per_atom": 59}, "notes_on_the_results": {"notes": ["The magnetic order is undecided, since the lowest states are too close to rank with confidence."]}, "run_times": {"relaxation_and_ground_state": ["The learned potential PET-OMat, first guess at the structure, which DFT may not use (4 atoms): 12 s on 4 vCPUs (Intel Xeon).", "Our DFT code, r²SCAN single point, 12 runs: from 6 s (4 atoms, 240 k-points, spin-polarised) to 20 s (8 atoms, 528 k-points, spin-polarised, light settings) on 4 vCPUs (AMD EPYC), summing to 2.6 min.", "Our DFT code, r²SCAN single point, 6 runs (spin-polarised): from 7 s (8 atoms, 640 k-points, light settings) to 18 s (8 atoms, 2,700 k-points) on 16 vCPUs (AMD EPYC), summing to 70 s.", "Our DFT code, r²SCAN relaxation, 4 runs (spin-polarised): from 7 s (4 atoms, 972 k-points, 7 steps) to 22 s (4 atoms, 5,400 k-points, 5 steps) on 16 vCPUs (AMD EPYC), summing to 56 s.", "Our DFT code, r²SCAN single point with band energies (4 atoms, 5,400 k-points, bands at 830 k-points, spin-polarised): 20 s on 16 vCPUs (AMD EPYC).", "Our DFT code, r²SCAN single point with density of states (4 atoms, 4,000 k-points, spin-polarised): 17 s on 16 vCPUs (AMD EPYC).", "Our DFT code, r²SCAN+SOC single point with density of states (4 atoms, 4,000 k-points): 42 s on 16 vCPUs (AMD EPYC).", "Together these used 66 vCPU-minutes."]}}